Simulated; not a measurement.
{"formula": "NaAsS2", "space_group": "P2_1/c", "property": "the band gap in LAK, TASK, mTASK or HLE17, semilocal stand-ins for a hybrid", "method": {"name": "a meta-GGA made for gaps, starting from the crystal as relaxed in r²SCAN", "program": "VASP 6.6.1", "settings": {"functional": "mTASK"}, "run_in": "mTASK", "in_general": "Each meta-GGA is self-consistent on the ground state's structure and magnetic order, without spin–orbit coupling. Against measured gaps, our mean signed errors for s–p semiconductors and for insulators over 4.5 eV were: TASK +0.1 and −0.5 eV, mTASK +0.4 and +0.5, LAK −0.2 and −2.4, HLE17 −0.3 and −1.7, and r²SCAN −0.6 and −2.5. All were low for oxides with empty d shells, and TASK averaged −0.7 in oxides and fluorides. VASP gives the levels, and our own scripts find the band edges. Any check in GPAW calls Libxc through a wrapper of our own for LAK and HLE17, and makes some of its PAW files afresh.", "caveats": ["Where Na or a heavier alkali is a main cation, and any other metal is Bi or of groups 1 and 2, mTASK can make a gap far too wide."]}, "notes": ["Where Na or a heavier alkali is a main cation, and any other metal is Bi or of groups 1 and 2, mTASK can make a gap far too wide. TASK gives CsK₂Sb 2.9 eV, and mTASK 3.4, for a measured 1.2 (as quoted by Aryal et al., 2025). In our 19 such crystals to which r²SCAN gives under 3.5 eV, TASK lay 1.1 eV over HSE06 on average, though HSE06 may itself be too low."], "values": {"band_gap_in_mTASK_in_eV": 2.2, "excess_of_the_least_direct_gap_over_the_band_gap_in_mTASK_in_eV": 0}, "structure": {"cell": {"a": 5.855, "b": 11.526, "c": 5.608, "beta": 90.65}, "sites": [["Na", "4e", -0.0013, 0.1248, 0.2631], ["As", "4e", 0.4423, 0.1444, 0.7499], ["S", "4e", 0.0725, 0.1258, 0.7644], ["S", "4e", 0.4942, 0.6606, 0.1605]], "relaxed_in": "r²SCAN", "starting_structure": "a measured one from the Crystallography Open Database"}, "notes_on_the_results": {"notes": ["Band gap in mTASK, by VASP, on the structure that r²SCAN gave: 2.20 eV, direct, at the zone-boundary point k = (0.5, 0, 0). Here k is in the reciprocal axes of the conventional cell.", "Band gap in r²SCAN itself, by our DFT code in the ground state: 1.55 eV, direct, at the zone-boundary point k = (0.5, 0, 0)."]}, "run_times": {"this_calculation": ["VASP, mTASK ground state and band-edge search (16 atoms, 24 k-points): 5.1 min on 16 vCPUs (AMD EPYC)."]}}